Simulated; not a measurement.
{"formula": "CaLa3Ir", "space_group": "C2", "property": "magnetic ground state among collinear orders", "method": {"name": "r²SCAN", "program": "dft", "known_error": "On metals with no moment on V to Ni or in an f shell in our tests, it told rightly whether a magnet has a net moment or is an antiferromagnet in 4 of 7, gave moments to 7 of 18 that have no magnetic order, and made weak magnets' moments several times too large. Its competing phases and elements may have used any of our builds. Put on one zero, their energies agreed within 0.13 meV per atom in nine of ten, but about one magnetic run in fifty ended in another state."}, "notes": ["The moments are spins alone, and a site's is that within a sphere whose radius is about 0.4 of its atom's shortest bond.", "A label such as La1 counts that element's sites, in the structure's order.", "The values with spin–orbit coupling rest on a further run, with no atom moved and the spins started along c. All the others leave it out.", "The polarisation is averaged over about 0.1 eV."], "caution": "Some of these results are doubtful; see the notes after them.", "structure": {"cell": {"a": 8.635, "b": 12.761, "c": 7.663, "beta": 124.17}, "sites": [["Ca", "4c", 0.2282, 0, 0.3041], ["La", "4c", 0.0662, 0.2527, 0.7985], ["La", "4c", 0.0665, 0.7036, 0.2937], ["La", "4c", 0.2285, 0.9553, 0.8045], ["Ir", "2a", 0, 0.8422, 0], ["Ir", "2b", 0, 0.1059, 0.5]], "relaxed_in": "r²SCAN", "starting_structure": "a calculated one from the Alexandria database"}, "values": {"magnetic_order": "ferromagnetic", "kind_of_order_is_decided_in_this_method": true, "net_moment_μB_per_formula_unit": 0.33, "magnetisation_T": 0.022, "site_moments_μB": {"La1": 0.05, "La3": 0.06, "Ir2": 0.03}, "spin_polarisation_at_fermi_level_percent": 2, "with_spin_orbit": {"net_spin_moment_μB_per_formula_unit": 0.37}, "without_it_on_the_same_k_points": {"net_spin_moment_μB_per_formula_unit": 0.36}, "list_of_orders": [{"order": "parallel spins", "energy_meV_per_magnetic_atom": 0}, {"order": "no moments", "energy_meV_per_magnetic_atom": 6.5}]}, "ground_state": {"method": "r²SCAN", "program": "dft", "energy_above_hull_meV_per_atom": 29}, "notes_on_the_results": {"notes": ["By their coarse meshes of k-points, the list's energies can be several meV off.", "DFT often gives a metal weak moments that the real one lacks, so this one's may not be real.", "This is the lowest state found from 11 collinear starts. The list's distances and energies, per magnetic atom, are from rougher runs with fewer k-points, on the structure relaxed from parallel spins. With the full k-points, and relaxed only where that promised a gain, the best other state lies 6.7 meV per magnetic atom higher. The atoms that count as magnetic here are 2/3 of the La and half of the Ir."]}}